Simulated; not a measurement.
{"series": "the O 1s line of O that is bonded to three W and one Al at an interface, from that of the amorphous Al₂O₃ there, by the stack", "what_changes": "the stack, and the atom's own place and strain", "about": "These values are gathered from the members' own records, and the series may have further members that aren't given here. A pair of members is compared in the methods that have both. The methods disagree on it if two put it in opposite orders, each by more than any stated margin, and it's otherwise too close to tell if one is within that margin. Signs are counted likewise. A percentage is null where the mean size is within the margin. Agreement between methods doesn't show that they're right.", "quantities": [{"quantity": "its shift, in eV", "methods_and_checks": ["XPS binding energies by ΔSCF in VASP 6.6.1, with plane waves to 420 eV and PAW potentials, in the meta-GGA r²SCAN, the meta-GGA LAK and the GGA PBEsol, each self-consistent. A binding energy is the total energy with one core electron taken from one atom, less the ground state's, with the atoms held. The valence electrons relax about the hole. The hole is spherical and has no spin, and the other core electrons are frozen, so there are no multiplets, spin–orbit splittings, satellites or widths. The structures were relaxed beforehand in our DFT code's r²SCAN. The runs have the one k-point (¼, ¼, 0), 0.2 eV of Gaussian smearing and no spin. The electron goes to the Fermi level, so the cell stays neutral. The hole's periodic images are removed by this study's own model of a Gaussian charge between grounded plates, with the oxide's calculated optical permittivity. The metal's electrons screen the hole, partly on its own atom, whose gain is counted in the bands within about 1 eV of the Fermi level. Holes are made only in the metal and within about 5.5 Å of it, since in so small a cell a further one and its images can pull the oxide's conduction band down to the Fermi level. Each binding energy is calculated as a difference from the same line in a gas, and put on an absolute scale by the measured O 1s at 539.9 eV in H₂O (as given in Huang, J. Chem. Theory Comput., 20, 7990, 2024). A shift uses no measured value. Against measurements, this study's HSE06 values (r²SCAN's at metals) were off on average by 0.32 eV (28.4%) in 55 shifts of atoms at interfaces or defects (with the right sign in 50 of the 51 of 0.3 eV or more), 0.33 eV (12.1%) in 16 shifts between layers (with the right sign in 16 of the 16 of 0.3 eV or more) and 0.42 eV (42% of a typical shift of 1 eV) in 38 lines counted from another element's or from a metal's Fermi level. Our marks are 25% with nine right signs in ten for each of the first two groups, and 0.5 eV for the third. By those, the first misses. Without GeO₂'s values, whose miss led us to change Ge's PAW file, the first group was 0.29 eV (26.6%) off, and the first misses. 49 more measured values have no calculated one. A measured peak's assignment to a bonding is itself often inferred, and some were measured on another shell, as Ga's and Ge's 3d. Of the shifts in the first two groups, O's 12 were 0.50 eV (32.1%) off. As a test of the frozen core, HSE06's shifts between gas molecules were set against all-electron ΔSCF in PySCF: O 1s was, on average over 15 shifts, 0.02 eV (1%) off. Each value is one atom's, in one small model, and atoms of one bonding differ by a few tenths of an eV in a glass. The core is frozen but for the hole."], "members": [{"member": "O83 in a stack of amorphous Al₂O₃ between W(110) electrodes, 1.5 Å outside the electrode's outer plane at interface 2", "note": "At a gate the oxide's mean line has the screening of up to three holes, which the metal screens unevenly, so it's uncertain by a few tenths of an eV.", "r²SCAN": -0.57, "LAK": -0.62, "PBEsol": -0.4}, {"member": "O86 in a stack of amorphous Al₂O₃ between W(110) electrodes with 6.2 more O per nm², 1.2 Å outside the electrode's outer plane at interface 1", "note": "At a gate the oxide's mean line has the screening of up to three holes, which the metal screens unevenly, so it's uncertain by a few tenths of an eV.", "r²SCAN": -0.64, "LAK": -0.75, "PBEsol": -0.47}], "agreement": {"margin": 0.1, "all methods": {"on_each_member's_sign": {"agree": 2, "disagree": 0}, "on_each_pair's_order": {"agree": 0, "disagree": 0, "too_close_to_tell": 1}}, "LAK against r²SCAN": {"on_each_member's_sign": {"agree": 2, "disagree": 0}, "on_each_pair's_order": {"agree": 0, "disagree": 0, "too_close_to_tell": 1}, "mean_difference": -0.08, "mean_absolute_difference_as_percent_of_the_mean_size": 13.2, "mean_absolute_difference_in_changes_between_members_as_percent_of_their_mean_size": null}, "PBEsol against r²SCAN": {"on_each_member's_sign": {"agree": 2, "disagree": 0}, "on_each_pair's_order": {"agree": 0, "disagree": 0, "too_close_to_tell": 1}, "mean_difference": 0.17, "mean_absolute_difference_as_percent_of_the_mean_size": 28.1, "mean_absolute_difference_in_changes_between_members_as_percent_of_their_mean_size": null}}}]}